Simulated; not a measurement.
{"formula": "La2IrGa10", "space_group": "I4/mmm", "property": "electric field gradients and quadrupole couplings", "method": {"name": "r²SCAN", "program": "dft", "known_error": "These runs use's own PAW data, which differ from the ground state's."}, "notes": ["The gradients are for atoms at rest. Vzz is the tensor's principal value of largest size. A coupling is the size of eQVzz/h, for the isotope's tabulated quadrupole moment Q (Stone, IAEA, INDC(NDS)-0833, 2021). A site's number counts its element's sites in the structure's order.", "Spin–orbit coupling is left out, which can move the gradients at and beside Ir. In our tests it moved some heavy elements' by next to nothing, and Bi's in Bi₂Se₃ by over half."], "caution": "Some of these results are doubtful; see the notes after them.", "values": {"sites": {"La": {"Vzz_1e21_V_per_m2": 4.61, "asymmetry": 0.0, "isotope": "139La", "quadrupole_coupling_size_MHz": 23.0, "highest_NQR_line_MHz": 4.92}, "Ir": {"Vzz_1e21_V_per_m2": 5.39, "asymmetry": 0.0, "Vzz_axis": "along c", "isotope": "191Ir", "quadrupole_coupling_size_MHz": 106, "highest_NQR_line_MHz": 53.1}, "Ga1": {"Vzz_1e21_V_per_m2": -5.72, "asymmetry": 0.0, "isotope": "69Ga", "quadrupole_coupling_size_MHz": 23.7, "highest_NQR_line_MHz": 11.8}, "Ga2": {"Vzz_1e21_V_per_m2": -2.04, "asymmetry": 0.0, "isotope": "69Ga", "quadrupole_coupling_size_MHz": 8.42, "highest_NQR_line_MHz": 4.21}, "Ga3": {"Vzz_1e21_V_per_m2": null}, "Ga4": {"Vzz_1e21_V_per_m2": 10.8, "asymmetry": 0.34, "isotope": "69Ga", "quadrupole_coupling_size_MHz": 44.7, "highest_NQR_line_MHz": 22.8}}}, "structure": {"cell": {"a": 4.366, "c": 26.579}, "sites": [["La", "4e", 0, 0, 0.1423], ["Ir", "2a", 0, 0, 0], ["Ga", "4d", 0, 0.5, 0.25], ["Ga", "4e", 0, 0, 0.3026], ["Ga", "4e", 0, 0, 0.3943], ["Ga", "8g", 0, 0.5, 0.0496]], "relaxed_in": "r²SCAN", "starting_structure": "a guess, made by putting other elements into another crystal's structure, and relaxing or resizing it with learned potentials"}, "ground_state": {"method": "r²SCAN", "program": "dft", "energy_above_hull_meV_per_atom": 0, "magnetic_order": "none"}, "notes_on_the_results": {"notes": ["In 10²¹ V/m², Vzz comes out as −0.35 (asymmetry 0.00) at Ga3. That isn't given as a value, since it changes much with the k-points.", "At Ir, a coarser mesh of k-points changes the gradient by 14%.", "By Löwdin's projections in the DFT code, Ir's d orbitals hold 8.15 electrons, and dxy + dx²−y² − (dxz + dyz)/2 − dz² is −0.03, with z along the axis of Vzz. These counts move charge from anions to cations, so they compare only between sites with like neighbours, and to about 0.03 electron. A positive imbalance makes Vzz more positive, but uneven p orbitals, which aren't counted, often outweigh it.", "The gradient at Ir is less sure than the known error says.", "At La, Ga1, Ga2 and Ga4, a coarser mesh of k-points may change the gradient by up to a quarter, or by 0.04 × 10²¹ V/m² where it is small."]}, "run_times": {"this_property": ["r²SCAN single point with electric field gradients (13 atoms, 1,125 k-points): 78 s on 4 vCPUs (Intel Xeon).", "r²SCAN single point with electric field gradients on a coarser k-mesh as a check (13 atoms, 400 k-points): 44 s on 4 vCPUs (Intel Xeon).", "r²SCAN single point (13 atoms, 400 k-points): 35 s on 4 vCPUs (AMD EPYC).", "Together these used 10 vCPU-minutes."]}}